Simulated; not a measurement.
{"formula": "TaRu3", "space_group": "P-6m2", "property": "core-level shift in X-ray photoemission", "of": {"line": "Ru 3d", "reference": "ruthenium, in space group 194"}, "method": {"name": "r²SCAN without spin–orbit coupling, with a core electron lifted to the Fermi level on one atom in a supercell of 36 atoms, and the valence electrons relaxed (ΔSCF). Our own script subtracts the reference crystal's result", "program": "VASP 6.6.1", "known_error": "In our tests on 43 lines of metals it missed the measured shifts by 0.3 eV on average, and Pd's and Pt's in intermetallics were about 0.6 too high."}, "notes": ["The sites of Ru are numbered as the structure lists them, and a value without a site is the mean over its atoms.", "A positive shift is a higher binding energy than the reference's. The initial-state part is from the level's depth in the ground state, and the screening part is positive where the hole is screened less well than in the reference. Satellites, vibrations and surfaces are left out.", "The level's depth is from the crystal's own cell, and the screening part from two runs of the supercell with the same settings, with the hole and without. There the hole's atom is a species of its own, and the others may have softer PAW files.", "The reference was calculated at its measured structure."], "caution": "The crystal's structure or ground state is in some doubt; see the notes after the results.", "structure": {"cell": {"a": 2.754, "c": 8.909}, "sites": [["Ta", "1a", 0, 0, 0], ["Ru", "1b", 0, 0, 0.5], ["Ru", "2h", "1/3", "2/3", 0.2661]], "relaxed_in": "r²SCAN", "starting_structure": "an ordered model of a disordered alloy, made by putting other elements into a structure from the Materials Project or the Crystallography Open Database and relaxing it with the learned potential PET-OMat"}, "values": {"binding_energy_from_the_fermi_level_eV": 279.88, "binding_energy_shift_eV": -0.12, "initial_state_part_eV": -0.1, "screening_part_eV": -0.02, "binding_energy_from_the_fermi_level_by_site_eV": {"Ru1": 280.1, "Ru2": 279.77}, "binding_energy_shift_by_site_eV": {"Ru1": 0.1, "Ru2": -0.23}, "initial_state_part_by_site_eV": {"Ru1": 0.11, "Ru2": -0.2}, "screening_part_by_site_eV": {"Ru1": 0.0, "Ru2": -0.02}, "counted_from": "the Fermi level", "reference_counted_from": "the Fermi level"}, "ground_state": {"method": "r²SCAN", "program": "our DFT code", "energy_above_hull_meV_per_atom": 311, "magnetic_order": "none"}, "notes_on_the_results": {"notes": ["The remaining notes are on the crystal's structure and ground state.", "Another structure of this formula, one from the Materials Project in space group Pm-3m, lies 246 meV per atom below the crystal."]}, "run_times": {"this_property": ["VASP, r²SCAN ground state with its core levels, 2 runs: 35 s (2 atoms, 9,216 k-points) and 75 s (4 atoms, 4,608 k-points) on 16 vCPUs.", "VASP, r²SCAN ΔSCF core-level binding energy from a ground state and a core-hole run, 3 runs (36 atoms, 4×4×4 k-mesh): 7.2 to 10 min each on 16 vCPUs (AMD EPYC), summing to 25 min.", "Together these used 7.2 vCPU-hours.", "Its runs, timed or not, include those on its reference."]}}